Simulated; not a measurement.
{"formula": "CrPd9Au2", "space_group": "P4/mmm", "property": "magnetic moments under pressure", "method": {"name": "r²SCAN, from cells of slightly less and more volume with the shape and atoms relaxed, at 0 K", "program": "dft", "known_error": "In our tests of r²SCAN on three strongly magnetic metals, the net moment's fall with pressure was within 12% of the measured one in two of them, but three times too small in YFe₂, and in 29 crystals whose d ln m/d ln V was 1 or more, another meta-GGA found no magnetic order in half, and typically differed by a factor of two in the rest."}, "notes": ["The values leave out spin–orbit coupling.", "The remaining notes are on the crystal's structure and ground state.", "r²SCAN puts the magnetic metals Cr, Fe and Co too low in energy beside many of their compounds, so one that has been made can seem unstable, most of all where that element is among its competing phases.", "r²SCAN can give a metal moments that are too large, or that the real one lacks, and can choose the wrong order."], "values": {"log_moment_slope_with_log_volume": 0.67, "hydrostatic_bulk_modulus_GPa": 174}, "structure": {"cell": {"a": 3.94, "c": 11.801}, "sites": [["Cr", "1a", 0, 0, 0], ["Pd", "1c", 0.5, 0.5, 0], ["Pd", "2e", 0, 0.5, 0.5], ["Pd", "2h", 0.5, 0.5, 0.3289], ["Pd", "4i", 0, 0.5, 0.1594], ["Au", "2g", 0, 0, 0.3312]], "relaxed_in": "r²SCAN", "starting_structure": "a calculated one from the Alexandria database"}, "ground_state": {"method": "r²SCAN", "program": "dft", "energy_above_hull_meV_per_atom": 2, "magnetic_order": "antiferromagnetic"}, "notes_on_the_results": {"notes": ["With 2% less and more volume (steps of 0.02 in ln V), and the shape and atoms relaxed, in the same magnetic order, the pressure changes by +3.67 and −3.28 GPa, which is a bulk modulus of 174 GPa. Each 1% of volume changes a by 0.33% and c by 0.33%.", "The integral of the spin density's size, which is 0.33 μB per atom, changes by −1.37% when squeezed and by +1.30% when stretched, so d ln m/d ln V is 0.67."]}, "run_times": {"this_property": ["r²SCAN relaxation in a fixed cell, 5 runs (24 atoms, 294 k-points, spin-polarised): from 43 s (2 steps) to 91 s (3 steps) on 16 vCPUs, summing to 5.3 min."]}}